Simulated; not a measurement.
{"formula": "VB2O4", "space_group": "C2/c", "property": "band gap", "method": {"name": "HSE06, without phonons or spin–orbit coupling", "program": "dft", "known_error": "In our tests on seven magnetic oxides of Ti or V, HSE06's gap was 0.9 to 2.2 eV wider than the measured one."}, "notes": ["Whether the gap is direct is judged in the zone of the magnetic cell, which is twice as large as the crystal's primitive cell and folds its bands.", "Excitations within a partly filled d shell can absorb light far below this gap.", "The remaining notes are on the crystal's structure and ground state.", "r²SCAN+U can choose the wrong magnetic order, or give one to a crystal that really has none."], "values": {"band_gap_eV": 4.86, "gap_type": "indirect, but nearly direct", "least_direct_gap_eV": 4.89, "sizes_of_the_largest_moments_within_atomic_spheres_μB": {"V": 2.19}}, "structure": {"cell": {"a": 9.576, "b": 5.574, "c": 4.443, "beta": 108.67}, "sites": [["V", "4e", 0, 0.1413, 0.25], ["B", "8f", 0.1864, 0.3928, 0.8752], ["O", "8f", 0.1389, 0.4128, 0.5334], ["O", "8f", 0.1481, 0.1508, 0.9797]], "relaxed_in": "r²SCAN+U (U = 1 eV on V)", "starting_structure": "a calculated one from the Open Quantum Materials Database"}, "ground_state": {"method": "r²SCAN+U", "program": "dft", "energy_above_hull_meV_per_atom": 0, "band_gap_eV": 3.66, "magnetic_order": "antiferromagnetic"}, "run_times": {"this_property": ["HSE06 single point with band energies (28 atoms, 30 k-points, bands at 9 k-points, spin-polarised): 44 s on 16 vCPUs (AMD EPYC)."]}}